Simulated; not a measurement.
{"formula": "CsGaHP3O10", "space_group": "C2", "property": "spin–orbit splittings at the band edges", "method": {"name": "r²SCAN with spin–orbit coupling", "program": "dft", "known_error": "In our tests on 11 semiconductors with no atom heavier than tellurium, r²SCAN's split-off energies were typically 5% under the measured ones (in Carrier and Wei, arXiv:cond-mat/0403409), while its gaps are usually too narrow, and its spin splittings have had only one test against measurement (Sakano et al., arXiv:1205.3005)."}, "notes": ["The bands, and so the gap, were made self-consistent with spin–orbit coupling, with no atom moved.", "Coordinates of k are in the reciprocal axes of the conventional cell.", "The remaining notes are on the crystal's structure and ground state.", "The gap in r²SCAN is typically 20 to 30% too narrow, by our tests."], "structure": {"cell": {"a": 9.066, "b": 8.756, "c": 6.23, "beta": 111.88}, "sites": [["Cs", "2a", 0, 0, 0], ["Ga", "2b", 0, 0.6645, 0.5], ["H", "2b", 0, 0.2541, 0.5], ["P", "2a", 0, 0.5678, 0], ["P", "4c", 0.1819, 0.3831, 0.3946], ["O", "4c", 0.0517, 0.6603, 0.8383], ["O", "4c", 0.0596, 0.2568, 0.3579], ["O", "4c", 0.1431, 0.4581, 0.1384], ["O", "4c", 0.1494, 0.8297, 0.534], ["O", "4c", 0.1658, 0.5103, 0.5495]], "relaxed_in": "r²SCAN", "starting_structure": "a measured one from the Crystallography Open Database"}, "values": {"r²SCAN_gap_without_the_coupling_eV": 5.7, "r²SCAN_gap_with_the_coupling_eV": 5.7, "valence_top_at": "near k = (0, 1, 0.04)", "conduction_bottom_at": "Γ", "valence_spin_splitting_meV": 1, "valence_spin_splitting_coefficient_α_eV_Å": "under 0.05", "conduction_spin_splitting_meV": 0, "conduction_spin_splitting_coefficient_α_eV_Å": "under 0.05"}, "ground_state": {"method": "r²SCAN", "program": "dft", "energy_above_hull_meV_per_atom": 0, "magnetic_order": "none"}, "notes_on_the_results": {"notes": ["Without the coupling, neither edge is a threefold level that lies clear of the other bands, so no split-off energy is given.", "Spins at the valence edge: the band's two branches lie within 1 meV of each other. Near the zone-boundary point k = (0, 1, 0) they have no splitting that is linear in k, or one with a coefficient under 0.05 eV Å. The fit gives about 0.010, which is too small to be resolved here.", "Spins at the conduction edge: the band's two branches lie within 1 meV of each other. Near Γ they have no splitting that is linear in k, or one with a coefficient under 0.05 eV Å."]}, "run_times": {"this_property": ["r²SCAN+SOC single point with band energies (16 atoms, 45 k-points, with a search for the band edges over many further k-points): 40 s on 16 vCPUs (AMD EPYC)."]}}